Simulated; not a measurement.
{"formula": "KLi2ScI6", "space_group": "R3", "property": "orbital make-up of the electronic states", "method": {"name": "r²SCAN+rVV10, with Löwdin's projections of the states", "program": "our DFT code", "known_error": "In our tests on 61 crystals, our DFT code and VASP agreed within 0.05 eV on a centre and 1 point on a share nine times in ten, but another choice of orbitals often changes a share by 10 to 60% of itself, and typically moves a centre by 0.1 eV, or by 0.3 for an early metal's d and 0.7 for a metal's p."}, "notes": ["Our DFT code projects the states on free atoms' orbitals, made orthogonal by Löwdin's method, and our own script averages over energy, so counts and shares are approximate.", "A shell's centre is the mean energy of the middle 80% of its filled states, over all its element's atoms, and its marks are the means around their 10% and 90% points. Its count includes its share of the bonds, so a formally empty shell has one too.", "Energies are from the valence-band top, and states are counted down to −17 eV. A shell may have gaps between its marks, so its centre is a mean and needn't be a level. Weight in a distant band can pull a mark far out, and the centre too.", "The shares of the highest filled and the lowest empty state are means over any states that are degenerate with them. Those within 0.3 eV can differ, since a flatter band nearby can outweigh that state.", "The rest of the states lies in shells that aren't named, such as most elements' outer s, or in no orbital, as between the atoms. Most metals' empty p shells aren't projected on, so their neighbours' counts and shares take in part of that weight.", "The d shell of Sc is wide enough to take in part of the neighbours' states, so its weight in the filled states can be too high.", "These states are calculated without spin–orbit coupling, which would split I 5p.", "The remaining notes are on the crystal's structure and ground state.", "The gap of a halide in r²SCAN+rVV10 is typically 25 to 35% too narrow, by our tests.", "With spin–orbit coupling a gap in r²SCAN+rVV10 is usually too narrow, so it needn't be nearer the real one than the gap without."], "values": {"filled_shells": {"K 3p": {"electrons_per_atom": 6.0, "centre_eV": -12.66, "lower_mark_eV": -12.7, "upper_mark_eV": -12.3}, "Sc 3d": {"electrons_per_atom": 1.6, "centre_eV": null, "lower_mark_eV": null, "upper_mark_eV": -0.8}, "I 5p": {"electrons_per_atom": 5.5, "centre_eV": -1.3, "lower_mark_eV": -2.6, "upper_mark_eV": -0.2}}, "shares_within_0.3_eV_of_the_valence_band_top_percent": {"I 5p": 98, "Sc 3d": 1, "the rest": 1}, "shares_within_0.3_eV_of_the_conduction_band_bottom_percent": {"Sc 3d": 88, "I 5p": 8, "the rest": 4}, "shares_of_the_highest_filled_state_percent": {"I 5p": 99, "the rest": 1}, "shares_of_the_lowest_empty_state_percent": {"Sc 3d": 89, "I 5p": 6, "the rest": 5}}, "structure": {"cell": {"a": 7.604, "c": 21.109}, "sites": [["K", "3a", 0, 0, 0], ["Li", "3a", 0, 0, 0.1871], ["Li", "3a", 0, 0, 0.6966], ["Sc", "3a", 0, 0, 0.5131], ["I", "9b", 0.005, 0.3469, 0.1072], ["I", "9b", 0.0649, 0.7215, 0.2642]], "relaxed_in": "r²SCAN+rVV10", "starting_structure": "a calculated one from the Alexandria database"}, "ground_state": {"method": "r²SCAN+rVV10", "program": "our DFT code", "energy_above_hull_meV_per_atom": 42, "magnetic_order": "none"}, "notes_on_the_results": {"notes": ["Part of Sc 3d lies far down, among the s bands, which pull its lower mark down to −6.5 eV, and can pull its centre too, which comes out at −1.74 eV, so neither is given as a value.", "The highest energy at which K 3p holds most of the states is −12.61 eV, and the next band begins 0.60 eV above that."]}, "run_times": {"this_property": ["Our DFT code, r²SCAN+rVV10 single point with density of states (10 atoms, 4×4×4 k-mesh, 9×9×9 k-mesh for the density of states): 47 s on 16 vCPUs (Intel Xeon)."]}}